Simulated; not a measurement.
{"formula": "Co2FeGa", "space_group": "Fm-3m", "property": "relaxed structure and ground state", "method": {"name": "r²SCAN", "program": "ABINIT 10.8.3", "in_general": "The crystal is relaxed with density functional theory in ABINIT, a plane-wave PAW code, using r²SCAN, a meta-GGA functional, with spin. DFT starts from a learned potential's guess (PET-MAD or PET-OMat) where that lies near the starting structure, and from the starting structure too where the guess goes far. A few collinear magnetic orders are tried wherever a moment survives, and the relaxation keeps the starting symmetry unless such an order lowers it. All this is at 0 K, for perfectly ordered crystals, without zero-point energy, spin–orbit coupling, a Hubbard U or long-range dispersion forces. ABINIT's PAW files are the JTH set, which was made with PBE.", "caveats": ["In our tests r²SCAN made most magnetic metals' net moments too large, a few by over half. A weak moment can be several times too large, and even a large one may not be real.", "r²SCAN puts the magnetic metals Cr, Fe and Co too low in energy beside many of their compounds, so one that has been made can seem unstable, most of all where that element is among its competing phases. In our tests, the formation energies of CoSb, Co₂P, Zr₂Co, HfCo₂, FeGe, FeSi and Cr₃Si lay about 0.1 to 0.2 eV per atom above measured ones, but those of Pt's alloys with Cr or Fe (CrPt₃, FePt, FePt₃ and Fe₃Pt) lay about as far below."]}, "notes": ["r²SCAN puts the magnetic metals Cr, Fe and Co too low in energy beside many of their compounds, so one that has been made can seem unstable, most of all where that element is among its competing phases. In our tests, the formation energies of CoSb, Co₂P, Zr₂Co, HfCo₂, FeGe, FeSi and Cr₃Si lay about 0.1 to 0.2 eV per atom above measured ones, but those of Pt's alloys with Cr or Fe (CrPt₃, FePt, FePt₃ and Fe₃Pt) lay about as far below.", "In our tests r²SCAN made most magnetic metals' net moments too large, a few by over half. A weak moment can be several times too large, and even a large one may not be real."], "values": {"volume_Å3_per_atom": 11.44, "density_g_per_cm3": 8.84, "formation_energy_eV_per_atom": -0.253, "band_gap_eV": 0.0, "magnetic_order": "ferromagnetic", "net_spin_moment_μB_per_formula_unit": 5.19, "largest_atomic_spin_moment_μB": 2.96}, "structure": {"cell": {"a": 5.677}, "sites": [["Co", "8c", 0.25, 0.25, 0.25], ["Fe", "4a", 0, 0, 0], ["Ga", "4b", 0.5, 0.5, 0.5]], "relaxed_in": "r²SCAN", "starting_structure": "a measured one from the Crystallography Open Database", "before_relaxation": {"space_group": "Fm-3m", "cell": {"a": 5.737}, "sites": [["Co", "8c", 0.25, 0.25, 0.25], ["Fe", "4a", 0, 0, 0], ["Ga", "4b", 0.5, 0.5, 0.5]]}}, "measured": ["Measured at an unlisted temperature: a = 5.737 Å (Buschow et al., Journal of Magnetism and Magnetic Materials 38, 1, 1983; COD 1524168). The relaxed volume is 3.1% smaller."], "notes_on_the_results": {"notes": ["Relaxed Co₂FeGa: space group Fm-3m, 4 atoms in the primitive cell, 11.44 Å³ per atom, 8.84 g/cm³", "Neighbours: Co has 4 Fe at 2.46 Å, 4 Ga at 2.46 Å and 6 Co at 2.84 Å. Fe has 8 Co at 2.46 Å and 6 Ga at 2.84 Å. Ga has 8 Co at 2.46 Å and 6 Fe at 2.84 Å.", "Formation energy: −0.253 eV per atom, from ferromagnetic fcc Co (space group Fm-3m, lower in r²SCAN than its usual form), ferromagnetic bcc Fe (space group Im-3m) and α-Ga (space group Cmce).", "Magnetism: ferromagnetic, with a net moment of 5.19 μB per formula unit (μ₀M = 1.323 T). The moments within atomic spheres, whose radii are about 0.4 of each atom's shortest bond and so grow with it, are Co 1.33, Fe 2.96, Ga −0.07 μB.", "This is the lowest state found from nine collinear starts. On the structure relaxed from parallel spins, rougher runs with fewer k-points give the states these energies in meV per Co or Fe atom, by the share of pairs that are opposed: parallel, 0; 1/4 of Co–Fe at 2.46 Å, 1/3 of Co–Co at 2.84 Å and half of Fe–Fe at 4.01 Å, +139; 1/4 of Co–Fe at 2.46 Å, half of Co–Co at 2.84 Å and half of Fe–Fe at 4.01 Å, +154; Co opposed to Fe (all of Co–Fe at 2.46 Å, none of Co–Co at 2.84 Å and none of Fe–Fe at 4.01 Å) (1.2 μB on Fe), +510. With each relaxed and with the full k-points, the best other state of short period lies 147 meV per Co or Fe atom higher. An order that turns over less often, as with two layers up and two down, or unevenly, as with one spin in four, lies closer to parallel spins, at +126 meV per Co or Fe atom with the full k-points, but isn't counted as the best other state. The list leaves out further states, from +242 up.", "Band gap (r²SCAN): none, so it is a metal. The density of states at the Fermi level, averaged over about 0.1 eV, is 0.35 per eV per atom. Its spin polarisation is 4%, in favour of the majority spin. It isn't a half-metal: the minority spin has a gap of 0.67 eV, but the Fermi level lies 0.25 eV below it."]}, "run_times": {"this_calculation": ["ABINIT, r²SCAN single point, 13 runs: from 83 s (4 atoms, 8×8×8 k-mesh, light settings) to 2.8 h (8 atoms, 256 k-points, spin-polarised, light settings) on 16 vCPUs, summing to 6.8 h.", "The learned potential PET-OMat, finite-difference Hessian to precondition DFT's relaxation, 7 runs: from 6 s (8 atoms) to 11 s (4 atoms) on 4 vCPUs (AMD EPYC), summing to 55 s.", "ABINIT, r²SCAN relaxation, 7 runs (spin-polarised): from 2.3 min (4 atoms, 432 k-points, 2 steps) to 53 min (16 atoms, 240 k-points, 2 steps) on 16 vCPUs, summing to 3.0 h.", "ABINIT, r²SCAN single point with band energies (4 atoms, 13×13×13 k-mesh, bands at 108 k-points, spin-polarised): 3.6 min on 16 vCPUs (Intel Xeon).", "Together these used 159 vCPU-hours."]}}